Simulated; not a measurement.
{"formula": "MoPt", "space_group": "Pmma", "property": "relaxed structure and ground state", "method": {"name": "BEEF-vdW", "program": "VASP 6.6.1", "in_general": "The crystal is relaxed with density functional theory in VASP, a plane-wave PAW code, using BEEF-vdW, a nonlocal van der Waals functional that was trained on molecules, solids and surfaces, with spin. DFT starts from a learned potential's guess (PET-MAD or PET-OMat) where that lies near the starting structure, and from the starting structure too where the guess goes far. A few collinear magnetic orders are tried wherever a moment survives, and the relaxation keeps the starting symmetry unless such an order lowers it. All this is at 0 K, for perfectly ordered crystals, without zero-point energy, spin–orbit coupling or a Hubbard U. VASP gives the energies, forces and stresses, and our own optimiser moves the atoms and the cell, with the stress corrected for the finite cutoff."}, "values": {"volume_Å3_per_atom": 15.54, "density_g_per_cm3": 15.55, "formation_energy_eV_per_atom": -0.287, "band_gap_eV": 0.0, "magnetic_order": "none"}, "structure": {"cell": {"a": 4.517, "b": 2.761, "c": 4.985}, "sites": [["Mo", "2e", 0.25, 0, 0.1624], ["Pt", "2f", 0.25, 0.5, 0.6645]], "relaxed_in": "BEEF-vdW", "starting_structure": "a calculated one from the Materials Project", "before_relaxation": {"space_group": "Pmma", "cell": {"a": 4.477, "b": 2.734, "c": 4.958}, "sites": [["Mo", "2e", 0.25, 0, 0.1618], ["Pt", "2f", 0.25, 0.5, 0.6627]]}}, "notes_on_the_results": {"notes": ["Relaxed MoPt: space group Pmma, 4 atoms in the primitive cell, 15.54 Å³ per atom, 15.55 g/cm³", "Neighbours: Mo has 4 Mo (2 at 2.76 and 2 at 2.78 Å) and 8 Pt (4 at 2.78, 2 at 2.84 and 2 at 2.86 Å) [anticuboctahedron]. Pt has 4 Pt (2 at 2.76 and 2 at 2.79 Å) and 8 Mo (4 at 2.78, 2 at 2.84 and 2 at 2.86 Å) [anticuboctahedron].", "Formation energy: −0.287 eV per atom, from bcc Mo (space group Im-3m) and fcc Pt (space group Fm-3m, ferromagnetic in BEEF-vdW, unlike the real metal).", "Magnetism: no moments. No lower state came from starting with parallel or opposed spins.", "Band gap (BEEF-vdW): none, so it is a metal. The density of states at the Fermi level, averaged over about 0.1 eV, is 0.87 per eV per atom."]}, "run_times": {"this_calculation": ["VASP, BEEF-vdW single point, 9 runs (light settings): from 27 s (4 atoms, 90 k-points, spin-polarised) to 2.4 min (8 atoms, 192 k-points, spin-polarised) on 16 vCPUs, summing to 10 min.", "The learned potential PET-OMat, finite-difference Hessian to precondition DFT's relaxation, 2 runs (4 atoms): 8 to 9 s each on 4 vCPUs (AMD EPYC).", "VASP, BEEF-vdW relaxation, 2 runs (4 atoms, 3 steps): 90 s (320 k-points) and 5.9 min (1,728 k-points) on 16 vCPUs (AMD EPYC).", "VASP, BEEF-vdW single point with band energies (4 atoms, 672 k-points, bands at 315 k-points): 2.6 min on 16 vCPUs (AMD EPYC).", "Together these used 5.4 vCPU-hours."]}}